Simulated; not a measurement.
{"formula": "BaHf4Se8", "space_group": "R-3m", "property": "plasma frequency and Fermi velocity", "method": {"name": "r²SCAN+rVV10", "program": "The DFT code and BoltzTraP2 26.3.1", "known_error": "In our tests on 28 metals, its plasma frequencies missed the measured ones by 13% in the median and were mostly too high, most of all in the magnets Fe and FeSn, at 1.7 and 2.6 times the measured."}, "notes": ["BoltzTraP2 interpolated the bands from 165 irreducible k-points. The sums over the Fermi surface are at 300 K, without spin–orbit coupling. The plasma frequency is Drude's, unscreened. All electrons are taken to have one mean free path λ, which isn't calculated. Correlations that make electrons heavier are left out."], "values": {"plasma_frequency_eV": 2.87, "rms_fermi_velocity_1e5_m_per_s": 5.37, "resistivity_times_mean_free_path_1e-16_ohm_m2": 32.8, "lowest_plasma_frequency_eV": 0.76, "highest_plasma_frequency_eV": 3.48, "resistivity_times_mean_free_path_along_best_axis_1e-16_ohm_m2": 22.5, "resistivity_times_mean_free_path_along_worst_axis_1e-16_ohm_m2": 412}, "structure": {"cell": {"a": 7.485, "c": 23.36}, "sites": [["Ba", "3a", 0, 0, 0], ["Hf", "3b", 0, 0, 0.5], ["Hf", "9d", 0.5, 0, 0.5], ["Se", "6c", 0, 0, 0.2341], ["Se", "18h", 0.164, 0.836, 0.568]], "relaxed_in": "r²SCAN+rVV10", "starting_structure": "a calculated one from the Alexandria database"}, "ground_state": {"method": "r²SCAN+rVV10", "program": "dft", "energy_above_hull_meV_per_atom": 18, "magnetic_order": "none"}, "notes_on_the_results": {"notes": ["The plasma frequency is 3.48 eV in the ab plane and 0.76 along c, with a root mean square of 2.87. On their own k-mesh, these sums have 0.32 states per eV and atom at the Fermi level.", "The resistivity times λ is 22.5 × 10⁻¹⁶ Ω m² in the ab plane and 412 along c, with a harmonic mean of 32.8."]}, "run_times": {"this_property": ["r²SCAN+rVV10 single point with band energies, 5 runs (13 atoms, 162 k-points): from 11 s (bands at 28 k-points) to 62 s (bands at 320 k-points) on 16 vCPUs (AMD EPYC), summing to 2.9 min.", "BoltzTraP2, band interpolation and Boltzmann transport, 3 runs (13 atoms, 4 bands): from 2 s (28 irreducible k-points) to 3 s (165 irreducible k-points) on 4 vCPUs (AMD EPYC), summing to 7 s.", "Together these used 46 vCPU-minutes."]}}